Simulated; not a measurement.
{"formula": "KCdGeAs2", "space_group": "P-1", "property": "electric field gradients and quadrupole couplings", "method": {"name": "r²SCAN+rVV10", "program": "dft", "known_error": "In our tests on 74 crystals, 83 quadrupole couplings of various elements lay typically 10% from the measured ones, and within 25% four times in five, though small ones can be far off."}, "notes": ["The gradients are for atoms at rest. Vzz is the tensor's principal value of largest size. A coupling is the size of eQVzz/h, for the isotope's tabulated quadrupole moment Q (Stone, IAEA, INDC(NDS)-0833, 2021). A site's number counts its element's sites in the structure's order."], "caution": "Some of these results are doubtful; see the notes after them.", "values": {"sites": {"K1": {"Vzz_1e21_V_per_m2": 0.91, "asymmetry": 0.26, "isotope": "39K", "quadrupole_coupling_size_MHz": 1.33, "highest_NQR_line_MHz": 0.673}, "K2": {"Vzz_1e21_V_per_m2": 0.8, "asymmetry": 0.79, "isotope": "39K", "quadrupole_coupling_size_MHz": 1.16, "highest_NQR_line_MHz": 0.64}, "Cd1": {"Vzz_1e21_V_per_m2": 18.5, "asymmetry": 0.13}, "Cd2": {"Vzz_1e21_V_per_m2": -7.32, "asymmetry": 0.8}, "Ge1": {"Vzz_1e21_V_per_m2": -4.43, "asymmetry": 0.45, "isotope": "73Ge", "quadrupole_coupling_size_MHz": 21.0, "highest_NQR_line_MHz": 3.44}, "Ge2": {"Vzz_1e21_V_per_m2": -3.93, "asymmetry": 0.68, "isotope": "73Ge", "quadrupole_coupling_size_MHz": 18.6, "highest_NQR_line_MHz": 2.98}, "As1": {"Vzz_1e21_V_per_m2": -14.1, "asymmetry": 0.62, "Vzz_axis": "at 87° to its shortest bond (to Ge)", "isotope": "75As", "quadrupole_coupling_size_MHz": 106, "highest_NQR_line_MHz": 56.3}, "As2": {"Vzz_1e21_V_per_m2": 14.6, "asymmetry": 0.26, "Vzz_axis": "at 16° to its shortest bond (to Ge)", "isotope": "75As", "quadrupole_coupling_size_MHz": 110, "highest_NQR_line_MHz": 55.5}, "As3": {"Vzz_1e21_V_per_m2": -15.4, "asymmetry": 0.9, "Vzz_axis": "at 86° to its shortest bond (to Ge)", "isotope": "75As", "quadrupole_coupling_size_MHz": 116, "highest_NQR_line_MHz": 65.4}, "As4": {"Vzz_1e21_V_per_m2": 9.68, "asymmetry": 0.73, "Vzz_axis": "at 21° to its shortest bond (to Ge)", "isotope": "75As", "quadrupole_coupling_size_MHz": 72.8, "highest_NQR_line_MHz": 39.5}}}, "structure": {"cell": {"a": 7.96, "b": 8.376, "c": 8.704, "alpha": 71.16, "beta": 75.23, "gamma": 73.76}, "sites": [["K", "2i", 0.0442, 0.2299, 0.1777], ["K", "2i", 0.0601, 0.1942, 0.6899], ["Cd", "2i", 0.4749, 0.8286, 0.6664], ["Cd", "2i", 0.4934, 0.8987, 0.1855], ["Ge", "2i", 0.3397, 0.5515, 0.5268], ["Ge", "2i", 0.4537, 0.5857, 0.0995], ["As", "2i", 0.2494, 0.4444, 0.3333], ["As", "2i", 0.2577, 0.8704, 0.465], ["As", "2i", 0.2704, 0.4088, 0.8206], ["As", "2i", 0.291, 0.8725, 0.9666]], "relaxed_in": "r²SCAN+rVV10", "starting_structure": "a measured one from the Crystallography Open Database"}, "ground_state": {"method": "r²SCAN+rVV10", "program": "dft", "energy_above_hull_meV_per_atom": 0, "magnetic_order": "none"}, "notes_on_the_results": {"notes": ["By Löwdin's projections, As1's p orbital along the axis of Vzz holds 1.55 electrons, and the two across it 1.18 each on average; As2's p orbital along the axis of Vzz holds 1.18 electrons, and the two across it 1.53 each on average; As3's p orbital along the axis of Vzz holds 1.59 electrons, and the two across it 1.19 each on average. These counts move charge from anions to cations, so they compare only between sites with like neighbours, and to about 0.03 electron. In our tests such counts followed large changes of a gradient, but not always those of about 10%.", "Where the asymmetry is near 1, Vzz's sign and axis say little.", "The remaining notes are on the crystal's structure and ground state.", "At its size, the gap in r²SCAN+rVV10 is typically 20 to 40% too narrow, by our tests, and can be under half the real one."]}, "run_times": {"this_property": ["r²SCAN+rVV10 single point with electric field gradients (20 atoms, 80 k-points): 28 s on 16 vCPUs (AMD EPYC).", "r²SCAN+rVV10 single point (20 atoms, 80 k-points): 36 s on 16 vCPUs (AMD EPYC).", "Together these used 17 vCPU-minutes."]}}